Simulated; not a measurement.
{"formula": "SrRhZn2Ga", "space_group": "P4/mmm", "property": "relaxed structure and formation energy", "method": {"name": "r²SCAN", "program": "dft", "known_error": "On alloys and other crystals with few anions or none in our tests, it missed measured formation enthalpies by 0.05 eV per atom and volumes by 1.5% on average. Its competing phases and elements may have used any of our builds. Put on one zero, their energies agreed within 0.13 meV per atom in nine of ten, but about one magnetic run in fifty ended in another state."}, "notes": ["A learned potential took the relaxation's first steps, and DFT finished it. No distortion of lower symmetry was looked for, except any that an order of spins or orbitals brings, so the crystal may be unstable against one.", "The hull is built from a list of measured and predicted phases of these elements, in the same method. Most of those were relaxed by a learned potential and then loosely by DFT, which in a few left the potential's cell as it was.", "In our tests the cohesive energies of 22 transition metals missed by 0.4 eV per atom on average, and a compound carries its elements' errors in proportion.", "The states at the Fermi level are averaged over about 0.1 eV.", "The formation energy is relative to fcc Sr (ferromagnetic in r²SCAN, unlike the real metal; the moments lower that metal by about 8 meV per Sr atom), fcc Rh, hcp Zn and α-Ga.", "Our list of phases has no other structure of this formula, so none was compared."], "structure": {"cell": {"a": 4.824, "c": 4.713}, "sites": [["Sr", "1a", 0, 0, 0], ["Rh", "1d", 0.5, 0.5, 0.5], ["Zn", "2e", 0, 0.5, 0.5], ["Ga", "1c", 0.5, 0.5, 0]], "relaxed_in": "r²SCAN", "before_relaxation": {"source": "a calculated one from the Alexandria database", "space_group": "P4/mmm", "cell": {"a": 4.879, "c": 4.759}, "sites": [["Sr", "1a", 0, 0, 0], ["Rh", "1d", 0.5, 0.5, 0.5], ["Zn", "2e", 0, 0.5, 0.5], ["Ga", "1c", 0.5, 0.5, 0]]}}, "values": {"formation_energy_eV_per_atom": -0.435, "energy_above_hull_meV_per_atom": 81, "cohesive_energy_eV_per_atom": 3.04, "band_gap_eV": 0.0, "states_at_fermi_level_per_eV_per_atom": 0.36, "unenhanced_sommerfeld_coefficient_mJ_per_K2_per_mol_of_atoms": 0.86, "density_g_per_cm3": 5.92, "volume_Å3_per_atom": 21.93, "magnetic_order": "none", "dimensions_of_bonding": 3, "is_polar": false, "nearest_neighbours_Å": {"Rh–Ga": 2.36, "Rh–Zn": 2.41, "Sr–Zn": 3.37}, "neighbours": {"Sr": "8 Zn at 3.37 Å and 4 Ga at 3.41 Å [cuboctahedron]", "Rh": "2 Ga at 2.36 Å and 4 Zn at 2.41 Å", "Zn": "2 Rh at 2.41 Å (180° apart), 4 Sr at 3.37 Å and 4 Ga at 3.37 Å", "Ga": "2 Rh at 2.36 Å (180° apart), 8 Zn at 3.37 Å and 4 Sr at 3.41 Å"}, "shortest_distances_of_other_pairs_Å": {"Zn–Zn": 3.41}, "lowest_mixture_of_other_formulas": [{"formula": "SrZn5", "space_group": "Pnma", "share_of_atoms": 0.48, "formation_energy_eV_per_atom": -0.26, "structure_is_from": "the Materials Project"}, {"formula": "SrRh2Ga2", "space_group": "Fddd", "share_of_atoms": 0.4, "formation_energy_eV_per_atom": -0.768, "structure_is_from": "the Materials Project"}, {"formula": "SrRhGa", "space_group": "P4/nmm", "share_of_atoms": 0.12, "formation_energy_eV_per_atom": -0.699, "structure_is_from": "OQMD"}], "energy_above_that_mixture_meV_per_atom": 81}, "notes_on_the_results": {"notes": ["No lower state came from starting with parallel or opposed spins."]}, "run_times": {"relaxation_and_ground_state": ["The learned potential PET-MAD, first guess at the structure, which DFT may not use (5 atoms): 11 s on 4 vCPUs (AMD EPYC).", "r²SCAN single point, 10 runs: from 6 s (5 atoms, 5×5×5 k-mesh, spin-polarised) to 28 s (10 atoms, 144 k-points, spin-polarised, light settings) on 4 vCPUs (Intel Xeon), summing to 2.3 min.", "r²SCAN relaxation, 2 runs (5 atoms): 21 s (800 k-points, 3 steps) and 25 s (360 k-points, 5 steps) on 4 vCPUs (Intel Xeon).", "r²SCAN single point with band energies (5 atoms, 384 k-points, bands at 193 k-points): 16 s on 4 vCPUs (Intel Xeon).", "Together these used 14 vCPU-minutes."]}}